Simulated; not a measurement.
{"material": "amorphous Ge₁₅Se₈₅", "nominal_atomic_percent": {"Ge": 15.0, "Se": 85.0}, "how_its_cells_were_made": "A learned potential (a NEP) cooled 6 melts of about 100 atoms (starting temperature 1200 K) at 0.7 K/ps, under 0.3 GPa, and another, PET-MAD, annealed them. VASP, in r²SCAN+rVV10 without spin, then relaxed each glass's atoms and volume at 0 K. The melts were cooled under a load, which was chosen to bring six trial glasses near their measured densities. So fast a quench leaves more disorder than a real glass has, and the composition may really crystallise or unmix.", "cell": "Number 1 of 6. One cell's values scatter about the glass's.", "atoms_in_the_cell": {"Ge": 15, "Se": 85}, "structure": {"method": "A learned potential's quench, last relaxed in r²SCAN+rVV10 by our DFT code.", "cubic_cell_side_angstrom": 14.624, "positions_angstrom": {"Ge": [[12.63, 3.11, 6.16], [7.19, 9.23, 6.1], [8.66, 1.41, 11.75], [9.76, 6.84, 12.57], [1.81, 9.8, 8.35], [11.17, 5.32, 4.22], [14.25, 1.68, 13.2], [2.94, 7.21, 10.43], [12.74, 4.88, 12.74], [4.47, 3.41, 2.03], [3.16, 3.95, 8.58], [4.07, 10.55, 11.14], [12.48, 3.12, 1.23], [0.37, 1.19, 7.97], [10.93, 0.2, 0.12]], "Se": [[3.55, 8.18, 8.38], [12.3, 5.44, 6.29], [8.12, 10.06, 4.07], [14.02, 6.41, 14.08], [10.21, 10.98, 6.45], [14.24, 8.8, 8.57], [14.41, 2.64, 4.65], [1.35, 6.0, 12.92], [0.91, 7.5, 2.09], [13.59, 8.76, 2.47], [6.38, 11.66, 13.5], [11.53, 6.13, 11.13], [5.36, 3.57, 7.82], [6.17, 6.29, 13.07], [1.39, 0.23, 12.56], [4.13, 12.16, 12.88], [8.82, 1.13, 14.11], [5.11, 10.43, 6.35], [3.22, 1.7, 12.53], [12.97, 4.92, 2.69], [8.47, 8.4, 11.28], [3.09, 5.4, 5.3], [13.62, 10.37, 0.76], [11.63, 10.02, 10.34], [6.57, 6.92, 6.15], [12.4, 0.19, 12.88], [11.5, 1.2, 2.2], [7.04, 6.64, 8.43], [9.61, 10.37, 11.64], [2.57, 13.48, 1.62], [0.4, 0.61, 5.67], [9.25, 5.78, 8.45], [10.92, 7.92, 14.33], [12.28, 13.68, 9.38], [13.63, 8.88, 6.27], [5.34, 6.63, 0.62], [8.63, 6.75, 2.36], [4.77, 1.85, 6.31], [10.34, 12.55, 0.73], [6.56, 2.49, 11.38], [12.5, 12.05, 11.06], [5.49, 0.64, 10.39], [14.6, 13.6, 8.79], [0.1, 2.55, 0.7], [11.12, 3.74, 14.02], [8.86, 9.59, 7.78], [8.67, 13.87, 10.74], [2.1, 11.36, 10.12], [13.68, 12.39, 1.98], [13.09, 2.53, 8.39], [8.46, 14.35, 3.5], [4.55, 0.59, 14.2], [1.59, 4.78, 6.97], [10.31, 12.89, 3.03], [0.63, 6.91, 10.79], [1.85, 10.94, 6.24], [10.66, 1.93, 5.44], [7.26, 0.03, 9.0], [9.46, 3.7, 4.42], [8.94, 8.49, 0.84], [6.43, 12.53, 1.02], [3.77, 8.48, 12.27], [3.79, 0.09, 3.16], [5.75, 11.95, 8.04], [6.42, 2.2, 4.71], [9.33, 3.44, 8.63], [8.21, 5.1, 13.25], [2.31, 1.78, 9.22], [14.13, 11.14, 6.03], [14.11, 3.36, 11.54], [2.8, 8.43, 3.1], [3.46, 5.22, 0.87], [7.64, 13.4, 5.47], [3.95, 5.07, 10.59], [2.77, 7.79, 5.33], [5.01, 11.22, 2.37], [10.29, 2.81, 10.71], [6.29, 9.27, 2.79], [10.09, 7.4, 4.11], [5.88, 2.2, 0.57], [6.04, 4.28, 3.61], [9.55, 13.2, 6.84], [6.14, 10.63, 9.92], [1.09, 12.3, 3.09], [2.79, 2.23, 3.19]]}}, "density": {"method": "The volume that VASP's r²SCAN+rVV10 gave after the learned potential's quench.", "known_error": "It was about 4% under the measured density in 32 chalcogenide glasses and films.", "g_per_cm3": 4.14}, "thermal_conductivity": {"method": "Calculated by the harmonic theory of Allen and Feldman, in r²SCAN+rVV10 without spin, by our plane-wave PAW DFT code. That relaxed the cell's atoms again at its volume, to 0.003 eV/Å, and found its force constants by perturbation theory, at 300 eV and Γ. They were interpolated to 4×4×4 wavevectors, with the long-ranged forces of the Born charges. A mode's diffusivity sums its couplings to the others by the heat flux, and we gave that sum's delta function a Gaussian's standard deviation of 0.37 meV, which is four spacings of the lower half of the modes. The modes have Bose–Einstein statistics, and the structure is frozen at every temperature. Anharmonicity, the long free paths of sound waves, any electrons' heat and a film's interfaces are left out.", "known_error": "It usually reads low, and it failed its check on changes. For about 35 chalcogenide glasses and films at room temperature, it gave a median of about 0.75 of the measured value, and 0.6 to 1.15 for eight in ten. Most bulk selenides read about 0.7, as did Ge₂Sb₂Te₅, the best-measured film, while one laboratory's films and two Te-rich glasses mostly read high. It followed the changes among bulk Ge–Ga–Se glasses, but among like tellurides it did worse than assuming none. Other temperatures are unchecked, and many such glasses soften or crystallise below 600 K.", "at_300_k_w_per_m_k": 0.126, "along_x_y_and_z_at_300_k_w_per_m_k": [0.111, 0.129, 0.138], "by_temperature_w_per_m_k": {"100 K": 0.115, "150 K": 0.121, "200 K": 0.124, "250 K": 0.125, "300 K": 0.126, "400 K": 0.127, "500 K": 0.127, "600 K": 0.128}}, "dielectric_response": {"method": "Perturbation theory in r²SCAN+rVV10 by our DFT code, on one shifted k-point, with the ions' part from the harmonic modes at Γ. One soft mode can dominate that part in a cell.", "known_error": "These weren't checked against measurements, and defect levels in a quenched cell's gap can inflate them. In 99 chalcogenide cells the electronic constant was a median 6% above that of a method in VASP, and the static one 9%.", "electronic_dielectric_constant": 6.52, "static_dielectric_constant": 7.85, "mean_born_charges_e": {"Ge": 2.39, "Se": -0.42}}, "run_times": ["r²SCAN+rVV10 relaxation, perturbation theory with a field and Allen–Feldman sums in our DFT code (100 atoms): 1,104 s on 16 vCPUs (AMD EPYC)."]}